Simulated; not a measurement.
{"material": "P6₃/mmc Er(10-11) on Fd-3m TiW(110) [bcc (110)]", "family": "joints between two conductors", "design": {"substrate": "TiW", "film": "Er", "fit": 1}, "method": "One abrupt interface between two stoichiometric slabs in vacuum, at 0 K, with the film strained to the substrate. Indices are on the axes of each space group's standard setting. Each crystal was relaxed beforehand in r²SCAN+rVV10 in VASP. The learned potential PET-MAD ranked its faces and endings, and with D3 chose the arrangement, and but for magnetic metals and some other magnets set the film's thinning and inner displacements and each slab's far face, which DFT holds as they are. r²SCAN+rVV10 in our DFT code (PAW, 480 eV, dipole correction) relaxed up to 6 Å on each side of the interface, and the same atoms of each slab alone, for up to three pairs of endings. The values are those of the pair with the highest work of separation less the cost of its two cuts, which is the potential's less what the bare slabs gain in DFT.", "check_against_measurements": {"summary": "The works were compared with published values for 30 pairs. The 6 pairs of solid elements, whose values rest on estimated surface energies, were 0.27 J/m² off (root mean square), but the 24 of a metal on a carbide, nitride or boride, mostly measured as liquid drops and then raised by 28% (the median by which the solid metals' calculated surface energies exceed their liquids' measured surface tensions), were 1.3 J/m² too high on average, and their differences hardly beat predicting none (1.15 against 1.26 J/m²). The work functions of 41 faces, nearly all of elements, were 0.31 eV off, and 0.11 eV too low on average. Works between other compounds, and the distance, are unchecked. About a fifth of the library was added after this comparison: most of its magnets, ordered alloys and semimetals, every crystal of over 24 atoms, and those with Pr, Nd or a noble gas.", "properties": {"work of separation": {"bar": "missed, with an error in a change of 1.18 J/m², against a bar of 0.45 and 1.44 for predicting no change", "least_change_taken_as_resolved": "1.45 J/m²"}, "contact potential": {"bar": "missed, with an error in a change of 0.41 eV, against a bar of 0.30 and 0.82 for predicting no change", "least_change_taken_as_resolved": "0.45 eV"}}}, "known_limit": "Where our DFT code holds a lanthanide's 4f shell in the core, it uses pslibrary's PAW files with an added f projector. That projector was set by agreement with VASP, so a repeat in VASP isn't wholly independent.", "warnings": ["The 4f electrons of Er are held in the core, as for a trivalent atom, by pslibrary's PAW files with an added f projector that was set by agreement with VASP.", "TiW is a small ordered cell, which stands for a crystal whose mixed atoms are usually disordered.", "Nothing tests how far the two crystals would react in time, or whether this interface could be grown. Other faces, endings or oxygen contents can give very different values."], "substrate": {"formula": "TiW", "space_group": "Fd-3m", "lattice_lengths_A": [6.341, 6.341, 6.341], "face": "(110)", "cells_in_the_ending": 1, "outer_planes_before_relaxing": "Ti₂W₂, Ti₂W₂ at 2.2 Å", "on_the_relaxed_bare_face": "each element's outermost atom lies at a depth of 0.0 Å for Ti and 0.2 Å for W", "bare_work_function_eV": 4.6}, "film": {"formula": "Er", "space_group": "P6_3/mmc", "lattice_lengths_A": [3.568, 3.568, 5.516], "face": "(10-11)", "cells_in_the_ending": 1, "outer_planes_before_relaxing": "Er, Er at 0.4 Å, Er at 2.7 Å", "note": "The lattice lengths are the unstrained crystal's, and the bare levels the strained film's.", "bare_work_function_eV": 3.3}, "fit": "5 cells of Er(10-11) on 4 of TiW(110), with [1-543] along [1-1-1], in 113.7 Å² and 146 atoms; the film is strained by +0.5% and +0.3% in the plane and −0.3% along its normal", "values": {"work_of_separation_J_per_m2": 3.1, "shortest_distance_across_A": 2.79, "contact_potential_eV": -1.3}, "standard_errors": {}, "definitions": {"work_of_separation_J_per_m2": "The energy to part the interface into two relaxed slabs, with the film still strained.", "shortest_distance_across_A": "The shortest distance between an atom of the substrate and one of the film.", "contact_potential_eV": "The film's work function less the substrate's, on the bare faces that join."}, "search": ["the learned potential PET-MAD, with D3's dispersion, relaxed 32 placings, and has a work of separation of 3.13 J/m² for this one", "TiW ends, before relaxing and in one cell of its face, in Ti₂W₂, Ti₂W₂ at 2.2 Å", "Er ends, before relaxing and in one cell of its face, in Er, Er at 0.4 Å, Er at 2.7 Å", "TiW's indices are on its ordered cell's axes, and its (110) is the (110) face of its parent bcc", "the potential has no spin, and was given Y in place of Er"], "other_endings": [], "bonding": "shortest distance across 2.79 Å (Er–W, the film's atom first); contacts within 1.17 times their covalent radii and 0.7 Å of both atoms' shortest: Er–W 11.4 per nm² at 2.79–3.49 Å, Er–Ti 10.6 per nm² at 2.82–3.60 Å", "structure": {"cell_A": [[8.968, 6.341, 0.0], [-8.968, 6.341, 0.0], [0.0, 0.0, 38.4]], "symbols": "Ti Ti W W Ti Ti W W Ti Ti W W Ti Ti W W Ti Ti W W Ti Ti W W Ti Ti W W Ti Ti W W Ti Ti W W Ti Ti W W Ti Ti W W Ti Ti W W Ti Ti W W Ti Ti W W Ti Ti W W Ti Ti W W Ti Ti W W Ti Ti W W Ti Ti W W Ti Ti W W Ti Ti W W Ti Ti W W Ti Ti W W Ti Ti W W Er Er Er Er Er Er Er Er Er Er Er Er Er Er Er Er Er Er Er Er Er Er Er Er Er Er Er Er Er Er Er Er Er Er Er Er Er Er Er Er Er Er Er Er Er Er Er Er Er Er", "substrate_atoms": 96, "positions_from_the_learned_potential_A": [[4.48, 4.78, 6.6], [-2.24, 9.49, 6.6], [-2.24, 6.34, 6.78], [-4.48, 7.92, 6.79], [-2.24, 7.93, 8.88], [-4.48, 6.34, 8.89], [4.48, 3.18, 8.85], [-2.24, 11.09, 8.85], [4.48, 4.76, 11.11], [-2.24, 9.51, 11.11], [-2.24, 6.34, 11.11], [-4.48, 7.93, 11.11], [-2.24, 7.92, 13.35], [-4.48, 6.34, 13.35], [-4.48, 9.51, 13.34], [6.73, 4.76, 13.34], [4.5, 4.76, 15.57], [-2.25, 9.52, 15.56], [-2.23, 6.35, 15.57], [-4.47, 7.91, 15.62], [-2.23, 7.94, 17.75], [-4.46, 6.35, 17.96], [-4.46, 9.51, 17.82], [-2.28, 11.07, 17.76], [0.0, 4.78, 6.6], [2.24, 3.15, 6.6], [-6.72, 6.34, 6.78], [-0.0, 1.57, 6.79], [2.24, 1.59, 8.88], [-0.0, 12.68, 8.89], [-0.0, 3.18, 8.85], [2.24, 4.75, 8.85], [0.0, 4.76, 11.11], [2.24, 3.17, 11.11], [-6.73, 6.34, 11.11], [0.0, 1.59, 11.11], [-6.72, 7.92, 13.35], [-8.97, 6.34, 13.35], [0.01, 3.17, 13.34], [2.25, 4.76, 13.34], [0.04, 4.76, 15.59], [2.27, 3.17, 15.56], [-6.73, 6.35, 15.58], [0.02, 1.59, 15.6], [2.24, 1.59, 17.79], [0.03, 0.06, 17.79], [0.08, 3.23, 17.79], [2.33, 4.72, 17.73], [0.0, 11.12, 6.6], [2.24, 9.49, 6.6], [2.24, 6.34, 6.78], [-0.0, 7.92, 6.79], [2.24, 7.93, 8.88], [-0.0, 6.34, 8.89], [-0.0, 9.52, 8.85], [2.24, 11.09, 8.85], [-0.0, 11.1, 11.11], [2.24, 9.51, 11.11], [2.24, 6.34, 11.11], [0.0, 7.93, 11.11], [2.24, 7.93, 13.35], [0.01, 6.34, 13.35], [-0.0, 9.51, 13.34], [-6.73, 4.76, 13.34], [-0.02, 11.1, 15.59], [2.23, 9.51, 15.58], [2.25, 6.38, 15.6], [-0.0, 7.92, 15.61], [2.28, 7.94, 17.93], [-0.03, 6.38, 17.87], [-0.05, 9.55, 17.82], [2.17, 11.02, 17.69], [-4.48, 4.78, 6.6], [-2.24, 3.15, 6.6], [6.73, 6.34, 6.78], [4.48, 7.92, 6.79], [-2.24, 1.59, 8.88], [4.48, 6.34, 8.89], [-4.49, 3.18, 8.85], [-2.24, 4.75, 8.85], [-4.48, 4.76, 11.11], [-2.24, 3.17, 11.11], [6.73, 6.34, 11.11], [4.48, 7.93, 11.11], [-2.24, 1.59, 13.35], [4.49, 6.35, 13.34], [-4.48, 3.17, 13.34], [-2.23, 4.76, 13.33], [-4.48, 4.77, 15.59], [-2.22, 3.16, 15.57], [6.73, 6.38, 15.59], [4.49, 7.95, 15.57], [-2.25, 1.61, 17.95], [4.49, 6.41, 17.69], [-4.49, 3.31, 17.73], [-2.18, 4.66, 17.66], [2.85, 8.35, 31.8], [2.85, 4.94, 31.35], [4.64, 6.87, 29.15], [4.64, 3.46, 28.68], [2.85, 5.36, 26.32], [4.64, 8.28, 25.87], [4.64, 3.84, 23.53], [2.85, 6.8, 23.12], [4.6, 8.67, 20.54], [4.65, 5.24, 20.33], [-2.53, 2.01, 31.8], [6.44, 4.94, 31.35], [-0.74, 0.53, 29.15], [-0.74, 9.8, 28.68], [6.43, 5.36, 26.32], [-0.74, 1.93, 25.87], [-0.75, 10.19, 23.52], [6.42, 6.8, 23.1], [-0.62, 2.31, 20.63], [-0.79, 11.6, 20.37], [1.05, 2.01, 31.8], [1.06, 11.28, 31.35], [-6.12, 6.87, 29.15], [2.85, 9.8, 28.68], [1.05, 11.7, 26.32], [-6.12, 8.28, 25.87], [2.84, 10.18, 23.51], [-7.91, 6.8, 23.15], [2.9, 2.4, 20.65], [-6.24, 5.34, 20.4], [-0.74, 8.35, 31.8], [-0.74, 4.94, 31.35], [1.06, 6.87, 29.15], [1.06, 3.46, 28.68], [-0.74, 5.36, 26.32], [1.05, 8.28, 25.87], [1.06, 3.85, 23.52], [-0.76, 6.79, 23.14], [0.92, 8.66, 20.66], [1.15, 5.3, 20.39], [-4.33, 8.35, 31.8], [-4.32, 4.94, 31.35], [-2.53, 6.87, 29.15], [-2.53, 3.46, 28.68], [-4.33, 5.36, 26.32], [-2.53, 8.28, 25.87], [-2.54, 3.83, 23.51], [-4.33, 6.78, 23.1], [-2.55, 8.76, 20.65], [-2.47, 5.35, 20.38]], "relaxed_positions_A": [[4.48, 4.78, 6.6], [-2.24, 9.49, 6.6], [-2.24, 6.34, 6.78], [-4.48, 7.92, 6.79], [-2.24, 7.93, 8.88], [-4.48, 6.34, 8.89], [4.48, 3.18, 8.85], [-2.24, 11.09, 8.85], [4.48, 4.76, 11.11], [-2.24, 9.51, 11.11], [-2.24, 6.34, 11.11], [-4.48, 7.93, 11.11], [-2.26, 7.92, 13.37], [-4.49, 6.33, 13.38], [-4.48, 9.52, 13.35], [6.73, 4.76, 13.34], [4.49, 4.77, 15.59], [-2.24, 9.53, 15.59], [-2.24, 6.34, 15.59], [-4.48, 7.92, 15.65], [-2.25, 7.99, 17.74], [-4.47, 6.36, 18.02], [-4.48, 9.53, 17.84], [-2.27, 11.09, 17.75], [0.0, 4.78, 6.6], [2.24, 3.15, 6.6], [-6.72, 6.34, 6.78], [-0.0, 1.57, 6.79], [2.24, 1.59, 8.88], [-0.0, 12.68, 8.89], [-0.0, 3.18, 8.85], [2.24, 4.75, 8.85], [0.0, 4.76, 11.11], [2.24, 3.17, 11.11], [-6.73, 6.34, 11.11], [0.0, 1.59, 11.11], [-6.7, 7.92, 13.37], [-8.97, 6.35, 13.37], [0.01, 3.17, 13.35], [2.25, 4.76, 13.34], [0.01, 4.77, 15.62], [2.25, 3.19, 15.59], [-6.72, 6.35, 15.59], [0.01, 1.59, 15.6], [2.26, 1.63, 17.77], [0.05, 0.03, 17.82], [0.04, 3.22, 17.75], [2.3, 4.73, 17.71], [0.0, 11.12, 6.6], [2.24, 9.49, 6.6], [2.24, 6.34, 6.78], [-0.0, 7.92, 6.79], [2.24, 7.93, 8.88], [-0.0, 6.34, 8.89], [-0.0, 9.52, 8.85], [2.24, 11.09, 8.85], [0.0, 11.1, 11.11], [2.24, 9.51, 11.11], [2.24, 6.34, 11.11], [0.0, 7.93, 11.11], [2.22, 7.93, 13.37], [0.01, 6.34, 13.37], [-0.01, 9.51, 13.35], [-6.73, 4.76, 13.35], [-0.0, 11.1, 15.61], [2.24, 9.49, 15.61], [2.23, 6.37, 15.59], [-0.0, 7.92, 15.62], [2.27, 7.91, 17.94], [-0.06, 6.37, 17.92], [-0.02, 9.54, 17.78], [2.2, 11.01, 17.67], [-4.48, 4.78, 6.6], [-2.24, 3.15, 6.6], [6.73, 6.34, 6.78], [4.48, 7.92, 6.79], [-2.24, 1.59, 8.88], [4.48, 6.34, 8.89], [-4.49, 3.18, 8.85], [-2.24, 4.75, 8.85], [-4.48, 4.76, 11.11], [-2.24, 3.17, 11.11], [6.73, 6.34, 11.11], [4.48, 7.93, 11.11], [-2.23, 1.6, 13.37], [4.49, 6.35, 13.36], [-4.49, 3.17, 13.35], [-2.24, 4.76, 13.35], [-4.48, 4.78, 15.64], [-2.24, 3.15, 15.61], [6.74, 6.37, 15.59], [4.48, 7.94, 15.58], [-2.25, 1.55, 17.99], [4.49, 6.36, 17.7], [-4.49, 3.26, 17.72], [-2.22, 4.65, 17.66], [2.85, 8.35, 31.54], [2.85, 4.94, 31.09], [4.64, 6.87, 28.9], [4.64, 3.46, 28.42], [2.85, 5.36, 26.06], [4.64, 8.28, 25.61], [4.64, 3.81, 23.36], [2.85, 6.8, 22.96], [4.59, 8.7, 20.5], [4.66, 5.24, 20.28], [-2.53, 2.01, 31.54], [6.44, 4.94, 31.09], [-0.74, 0.53, 28.9], [-0.74, 9.8, 28.42], [6.43, 5.36, 26.06], [-0.74, 1.94, 25.61], [-0.75, 10.16, 23.34], [6.43, 6.8, 22.95], [-0.56, 2.3, 20.54], [-0.86, 11.57, 20.31], [1.06, 2.01, 31.54], [1.06, 11.28, 31.09], [-6.12, 6.87, 28.9], [2.85, 9.8, 28.42], [1.05, 11.7, 26.06], [-6.12, 8.28, 25.61], [2.83, 10.14, 23.37], [-7.9, 6.78, 23.01], [2.96, 2.33, 20.61], [-6.29, 5.29, 20.37], [-0.74, 8.35, 31.54], [-0.74, 4.94, 31.09], [1.06, 6.87, 28.9], [1.06, 3.46, 28.42], [-0.74, 5.36, 26.06], [1.05, 8.28, 25.61], [1.07, 3.82, 23.35], [-0.76, 6.76, 22.99], [0.85, 8.63, 20.56], [1.22, 5.25, 20.33], [-4.33, 8.35, 31.54], [-4.32, 4.94, 31.09], [-2.53, 6.87, 28.9], [-2.53, 3.46, 28.42], [-4.33, 5.36, 26.06], [-2.53, 8.28, 25.61], [-2.53, 3.78, 23.37], [-4.32, 6.73, 22.97], [-2.59, 8.7, 20.63], [-2.43, 5.31, 20.36]], "largest_force_eV_per_A": 0.036}, "run_times": ["structure search with the learned potential PET-MAD and D3 (146 atoms): 210 s on 16 vCPUs (AMD EPYC).", "r²SCAN+rVV10 relaxation of a slab in our DFT code, 3 runs (50 to 146 atoms): 225 to 1,203 s each on 16 vCPUs (AMD EPYC, Intel Xeon).", "r²SCAN+rVV10 single point of a slab in our DFT code (146 atoms): 278 s on 60 vCPUs (AMD EPYC).", "r²SCAN+rVV10 single point of a slab in our DFT code, 2 runs (50 to 96 atoms): 111 to 297 s each on 16 vCPUs (Intel Xeon)."]}